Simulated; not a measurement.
{"formula": "K2U3SnS8", "space_group": "R3m", "property": "magnetic ground state among collinear orders", "method": {"name": "r²SCAN+rVV10", "program": "dft", "known_error": "On compounds of Ce, Yb and the actinides in our tests, it told rightly whether a magnet has a net moment or is an antiferromagnet in 29 of 41, and gave moments to 30 of 43 that have no magnetic order. Its competing phases and elements may have used any of our builds. Put on one zero, their energies agreed within 0.13 meV per atom in nine of ten, but about one magnetic run in fifty ended in another state."}, "notes": ["The moments are spins alone, and a site's is that within a sphere whose radius is about 0.4 of its atom's shortest bond.", "A label such as S1 counts that element's sites, in the structure's order.", "The values with spin–orbit coupling rest on a further run, with no atom moved and the spins started along c. All the others leave it out. A small change in an actinide's spin doesn't show that the coupling matters little.", "A partly filled 5f shell has several states in r²SCAN, and a calculation can end in one that is up to 0.1 eV per atom above the lowest, with another gap and another ranking of the magnetic orders.", "The moments on uranium are the spins alone, without the orbital moment, which opposes the spin and is usually as large or larger. The real moments on uranium, and their order, may be quite different, or they may vanish.", "r²SCAN puts the filled 5f levels of uranium too high and the empty ones too low, so the real gap may be much wider than r²SCAN's.", "The ground state's two gaps alone don't show whether spin–orbit coupling has inverted the bands."], "caution": "Some of these results are doubtful; see the notes after them.", "structure": {"cell": {"a": 8.099, "c": 22.779}, "sites": [["K", "3a", 0, 0, 0], ["K", "3a", 0, 0, 0.3646], ["U", "9b", 0.1645, 0.8355, 0.1996], ["Sn", "3a", 0, 0, 0.7529], ["S", "3a", 0, 0, 0.1356], ["S", "3a", 0, 0, 0.5916], ["S", "9b", 0.1628, 0.8372, 0.4672], ["S", "9b", 0.1813, 0.8187, 0.9282]], "relaxed_in": "r²SCAN+rVV10", "starting_structure": "a calculated one from the Alexandria database"}, "values": {"magnetic_order": "ferromagnetic", "kind_of_order_is_decided_in_this_method": false, "net_moment_μB_per_formula_unit": 6.0, "magnetisation_T": 0.16, "site_moments_μB": {"U": 1.89, "S1": -0.07, "S2": -0.06, "S3": -0.06, "S4": -0.07}, "with_spin_orbit": {"sizes_of_spin_moments_μB": {"U": 1.76}, "net_spin_moment_μB_per_formula_unit": 5.66}, "without_it_on_the_same_k_points": {"sizes_of_spin_moments_μB": {"U": 1.89}, "net_spin_moment_μB_per_formula_unit": 6.0}}, "ground_state": {"method": "r²SCAN+rVV10", "program": "dft", "energy_above_hull_meV_per_atom": 89}, "notes_on_the_results": {"notes": ["By their coarse meshes of k-points, the list's energies can be several meV off.", "The magnetic order is undecided, since the lowest states are too close to rank with confidence. One of them has opposed spins and no net moment, and the values are for another.", "This is the lowest state found from eight collinear starts. The list's distances and energies, per U, are from rougher runs with fewer k-points, on the structure relaxed from parallel spins. With the full k-points, and relaxed only where that promised a gain, the best other state lies 0.1 meV per U higher. The list leaves out further states, from +32 up."]}}